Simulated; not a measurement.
{"formula": "CaYPt", "space_group": "C2/m", "property": "Bader charges", "method": {"name": "r²SCAN, with Bader's analysis of the density", "program": "our DFT code", "known_error": "In our tests on over 100 crystals, our DFT code's and VASP's mean charges of an element differed by 0.01 e in the median, and by about 0.3 e at most, in perchlorates, where our DFT code's match a calculation with all the electrons."}, "notes": ["A Bader charge is not an oxidation state: in a salt it's usually smaller, and in an alloy it also counts how the atoms share the space.", "Our own script averages the atoms' charges, and gives any maximum of the density on a bond between two like atoms of a non-metal or metalloid to those atoms.", "Electrons between the atoms, as in an electride, count as an atom's unless the density has a maximum there.", "The values leave out spin–orbit coupling."], "values": {"mean_charges_e": {"Ca": 1.27, "Y": 1.38, "Pt": -2.65}, "mean_basin_volumes_Å3": {"Ca": 18.6, "Y": 23.0, "Pt": 46.0}}, "structure": {"cell": {"a": 7.238, "b": 8.408, "c": 5.867, "beta": 100.89}, "sites": [["Ca", "4i", 0.2261, 0, 0.4343], ["Y", "4g", 0, 0.294, 0], ["Pt", "4i", 0.1819, 0, 0.9187]], "relaxed_in": "r²SCAN", "starting_structure": "a calculated one from the Alexandria database"}, "ground_state": {"method": "r²SCAN", "program": "our DFT code", "energy_above_hull_meV_per_atom": 62, "magnetic_order": "none"}, "notes_on_the_results": {"notes": ["The remaining notes are on the crystal's structure and ground state.", "Another structure of this formula, one from OQMD in space group Pnma, lies 52 meV per atom below the crystal."]}, "run_times": {"this_property": ["Our DFT code, r²SCAN single point with Bader charges (6 atoms, 504 k-points): 45 s on 4 vCPUs (Intel Xeon)."]}}